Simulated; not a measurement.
{"formula": "LiCeYS4", "space_group": "Imma", "property": "effective masses", "method": {"name": "r²SCAN+rVV10 without spin–orbit coupling or phonons, as the bare bands' conductivity masses, averaged over each edge's carriers at 300 K", "program": "The DFT code and BoltzTraP2 26.3.1"}, "notes": ["A carrier's mass is the harmonic mean over directions.", "The distance to the next band is the least at one k-point, among the states within 0.1 eV of the edge.", "A density-of-states mass gives the effective density of states at 300 K, and can lie under the conductivity mass where a band isn't parabolic.", "Values are capped at 50 mₑ. A heavier mass is only rough, and the interpolation's noise can make it far too light.", "Coordinates of k are in the reciprocal axes of the conventional cell.", "The remaining notes are on the crystal's structure and ground state.", "r²SCAN leaves the 4f electron of trivalent Ce at the Fermi level, which can make an insulator a metal. A partly filled 4f shell has several states in r²SCAN, and a calculation can end in one that is up to 0.1 eV per atom above the lowest.", "The gap in r²SCAN+rVV10 is typically 20 to 30% too narrow, by our tests."], "caution": "Some of these results are doubtful; see the notes after them.", "values": {"electron_mass_mₑ": "over 50", "electron_masses_by_direction_mₑ": {"along b": 24, "along a": "over 50", "along c": "over 50"}, "electron_density_of_states_mass_mₑ": 26, "effective_density_of_conduction_states_at_300_K_per_cm3": 3.3e+21, "conduction_bottom_at": "zone-boundary point k = (0, 0, 1)", "distance_to_the_next_conduction_band_eV": 0.0, "hole_mass_mₑ": 1.4, "hole_masses_by_direction_mₑ": {"along a": 0.48, "along b": 40, "along c": 49}, "hole_density_of_states_mass_mₑ": 6.4, "effective_density_of_valence_states_at_300_K_per_cm3": 4.1e+20, "valence_top_at": "zone-boundary point k = (0, 0.5, 0.5)", "distance_to_the_next_valence_band_eV": 0.03}, "structure": {"cell": {"a": 7.828, "b": 8.101, "c": 11.129}, "sites": [["Li", "4e", 0, 0.25, 0.6343], ["Ce", "4a", 0, 0, 0], ["Y", "4c", 0.25, 0.25, 0.25], ["S", "8h", 0, 0.0153, 0.2428], ["S", "8i", 0.2355, 0.25, 0.0042]], "relaxed_in": "r²SCAN+rVV10", "starting_structure": "a calculated one from the Alexandria database"}, "ground_state": {"method": "r²SCAN+rVV10", "program": "dft", "energy_above_hull_meV_per_atom": 84, "magnetic_order": "none"}, "notes_on_the_results": {"notes": ["Electrons, whose edge lies at the zone-boundary point k = (0, 0, 1): 23.8 mₑ along b, 820 along a and 840 along c, with a harmonic mean of 67. Their density-of-states mass, with all bands and valleys, is 26.1 mₑ. At the edge's own wavevector, the next band lies 0.06 eV higher. Among the states within 0.1 eV of the edge, that vertical distance falls to zero.", "HSE06 puts the valence top at Γ, so the holes' masses may differ from these.", "The conduction band may be cerium's 4f, which r²SCAN misplaces.", "The remaining notes are on the crystal's structure and ground state.", "Its Ce comes out tetravalent, with no moment, which is doubtful in a compound without N, O, F or Cl: in our tests Ce was trivalent in all 30 such compounds that had a gap and a measured structure, though most of their formulas ask for that. So the real crystal, if it exists, may have moments on Ce, and then a narrower gap or none, whatever the method's usual error."], "on_the_method": {"known_error": "We have no test on bands as narrow as its electrons', whose masses depend strongly on the functional, and whose real carriers often hop as small polarons."}}, "run_times": {"this_property": ["r²SCAN+rVV10 single point with band energies, 6 runs (14 atoms, 3×3×3 k-mesh): from 5 s (bands at 30 k-points) to 31 s (bands at 320 k-points) on 16 vCPUs, summing to 2.0 min.", "BoltzTraP2, band interpolation and Boltzmann transport (14 atoms, 20 bands, 701 irreducible k-points): 23 s on 4 vCPUs (AMD EPYC).", "Together these used 33 vCPU-minutes."]}}